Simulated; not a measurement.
{"formula": "Ag2Ga2SeS3", "space_group": "C2", "property": "Seebeck coefficient against doping and temperature", "of": {"carriers": "holes"}, "method": {"name": "Boltzmann equation at a constant relaxation time, on r²SCAN's bands with spin–orbit coupling", "program": "The DFT code and BoltzTraP2 26.3.1"}, "notes": ["BoltzTraP2 interpolated the bands from 298 k-points that symmetry leaves distinct, and misses further points near the edges by about 1 meV.", "Each mass is that of one parabolic band with as many holes and the same conductivity or Seebeck coefficient.", "The values without an axis are for grains of all orientations side by side. In so low a symmetry the axes are the conductivity's principal ones, which are found anew at each doping and temperature.", "While one sign of carrier conducts, the coefficient depends on how the relaxation time changes with energy, and not on its length. The second set of values has scattering in proportion to the density of states, which in doped crystals missed measurements by more, nearly always falling short, and sometimes had the wrong sign.", "Doping only moves the Fermi level in the static crystal's bands, which is crude at 10²¹ per cm³. Phonon drag and polarons are left out, and whether the crystal can be so doped or so heated isn't calculated.", "The remaining notes are on the crystal's structure and ground state.", "r²SCAN puts Cu's and Ag's filled d levels too high, so such a compound's gap is typically 0.6 to 1.1 eV too narrow, and can close."], "caution": "Some of these results are doubtful; see the notes after them.", "structure": {"cell": {"a": 11.988, "b": 5.763, "c": 5.877, "beta": 118.54}, "sites": [["Ag", "4c", 0.135, 0, 0.871], ["Ga", "4c", 0.126, 0.4825, 0.3803], ["Se", "2a", 0, 0.7101, 0], ["S", "2b", 0, 0.2732, 0.5], ["S", "4c", 0.249, 0.2322, 0.2919]], "relaxed_in": "r²SCAN", "starting_structure": "a calculated one from the Materials Project"}, "values": {"net_doping_per_cm3": [1e+18, 1e+19, 1e+20, 1e+21], "seebeck_coefficient_microvolt_per_K": {"300 K": [528, 337, 184, 92], "600 K": [694, 496, 307, 147], "900 K": [759, 563, 367, 182]}, "seebeck_coefficient_with_scattering_by_density_of_states_microvolt_per_K": {"300 K": [408, 217, 64, 5], "600 K": [554, 357, 172, 46], "900 K": [582, 445, 252, 93]}, "seebeck_coefficient_by_axis_microvolt_per_K": {"best conducting": {"300 K": [507, 316, 166, 74], "600 K": [667, 470, 282, 129], "900 K": [739, 542, 347, 168]}, "second": {"300 K": [563, 370, 206, 97], "600 K": [713, 516, 324, 155], "900 K": [772, 575, 379, 191]}, "third": {"300 K": [553, 360, 204, 118], "600 K": [724, 527, 336, 166], "900 K": [778, 582, 385, 193]}}, "conductivity_over_relaxation_time_1e18_per_ohm_m_s": {"300 K": [0.033, 0.32, 2.8, 19], "600 K": [0.021, 0.21, 2.0, 16], "900 K": [0.015, 0.15, 1.5, 13]}, "conductivity_over_relaxation_time_by_axis_1e18_per_ohm_m_s": {"best conducting": {"300 K": [0.058, 0.56, 4.4, 25], "600 K": [0.03, 0.3, 2.8, 19], "900 K": [0.019, 0.19, 1.9, 15]}, "second": {"300 K": [0.024, 0.24, 2.3, 19], "600 K": [0.019, 0.19, 1.8, 16], "900 K": [0.015, 0.15, 1.4, 13]}, "third": {"300 K": [0.017, 0.17, 1.5, 13], "600 K": [0.014, 0.14, 1.3, 12], "900 K": [0.011, 0.11, 1.1, 9.9]}}, "undoped_seebeck_coefficient_microvolt_per_K": {"900 K": -618}, "undoped_seebeck_coefficient_with_scattering_by_density_of_states_microvolt_per_K": {"900 K": -746}, "undoped_seebeck_coefficient_by_axis_microvolt_per_K": {"best conducting": {"900 K": -592}, "second": {"900 K": -620}, "third": {"900 K": -647}}, "undoped_conductivity_over_relaxation_time_1e18_per_ohm_m_s": {"900 K": 0.0015}, "undoped_conductivity_over_relaxation_time_by_axis_1e18_per_ohm_m_s": {"best conducting": {"900 K": 0.0016}, "second": {"900 K": 0.0014}, "third": {"900 K": 0.0014}}, "undoped_carriers_of_each_sign_per_cm3": {"900 K": 9500000000000000.0}, "fermi_level_below_the_valence_band_top_eV": {"300 K": [-0.09, -0.02, 0.05, 0.16], "600 K": [-0.26, -0.14, -0.02, 0.13], "900 K": [-0.48, -0.3, -0.12, 0.08]}, "conductivity_mass_in_electron_masses": {"300 K": [0.86, 0.88, 1.0, 1.5], "600 K": [1.4, 1.4, 1.4, 1.8], "900 K": [1.9, 1.9, 1.9, 2.2]}, "seebeck_mass_in_electron_masses": {"300 K": [1.3, 1.4, 1.8, 3.3], "600 K": [2.4, 2.4, 2.5, 3.0], "900 K": [2.6, 2.6, 2.7, 2.7]}, "highest_power_factor_over_relaxation_time_1e10_W_per_m_K2_s": {"300 K": 16, "600 K": 34, "900 K": 42}, "doping_at_that_power_factor_per_cm3": {"300 K": 1e+21, "600 K": 9e+20, "900 K": 1e+21}, "seebeck_coefficient_at_that_power_factor_microvolt_per_K": {"300 K": 92, "600 K": 155, "900 K": 182}, "with_a_coefficient_of_at_least_100_microvolt_per_K": {"highest_power_factor_over_relaxation_time_1e10_W_per_m_K2_s": {"300 K": 16}, "doping_at_that_power_factor_per_cm3": {"300 K": 8e+20}, "seebeck_coefficient_at_that_power_factor_microvolt_per_K": {"300 K": 101}}, "gap_of_these_bands_eV": 1.38}, "ground_state": {"method": "r²SCAN", "program": "dft", "energy_above_hull_meV_per_atom": 3, "magnetic_order": "none"}, "notes_on_the_results": {"notes": ["The bands have a gap of 1.38 eV, against a gap of 1.39 eV without spin–orbit coupling.", "Within 0.3 eV of their top, the valence bands have maxima at Γ (one valley) and at Γ (one valley, 0.23 eV lower).", "At 900 K and light doping, the undoped crystal's own electrons and holes shrink the second set's values, which then hang on the gap.", "The undoped values hang on the gap, and the coefficient above all on the assumption that electrons and holes have the same relaxation time. At 900 K they hold only for a perfect crystal, since a real one's defects can outnumber so few carriers. At 900 K the coefficient can be tens of μV/K off, since the sums count no state over 18 kT from the Fermi level. At 300 and 600 K the gap is too wide for the sums to give them.", "The highest power factor is sought among the dopings of 10¹⁷ to 10²¹ per cm³ that give the coefficient the carriers' own sign, and leave the Fermi level within 0.5 eV of the gap. At 300 and 900 K it is still rising at one of those limits. At 300 K its coefficient is under 100 μV/K in size, so the carriers' own conduction of heat would leave a poor thermoelectric."], "on_the_method": {"known_error": "In our only tests with gaps over 1 eV in r²SCAN, on three oxides and TiCoSb, whose gaps reach 2.2 eV, it fell short of all 14 measured coefficients, typically by a third."}}, "run_times": {"this_property": ["r²SCAN+SOC single point with band energies, 4 runs (8 atoms, 60 k-points): from 10 s (bands at 5 k-points) to 52 s (bands at 72 k-points) on 16 vCPUs (AMD EPYC), summing to 2.1 min.", "BoltzTraP2, band interpolation and Boltzmann transport (8 atoms, 12 bands, 298 irreducible k-points): 33 s on 4 vCPUs (AMD EPYC).", "BoltzTraP2, band interpolation and search for valleys (8 atoms, 12 bands, 298 irreducible k-points): 26 s on 4 vCPUs (AMD EPYC).", "Together these used 38 vCPU-minutes."]}}